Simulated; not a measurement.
{"formula": "SnO2", "space_group": "P4_2/mnm", "property": "Seebeck coefficient against doping and temperature", "of": {"carriers": "electrons"}, "method": {"name": "Boltzmann equation at a constant relaxation time, on HSE06's bands with spin–orbit coupling, as our own script fitted them to its levels and r²SCAN's", "program": "The DFT code and BoltzTraP2 26.3.1"}, "notes": ["BoltzTraP2 interpolated the bands from 105 k-points that symmetry leaves distinct, and misses further points near the edges by about 1 meV.", "Each mass is that of one parabolic band with as many electrons and the same conductivity or Seebeck coefficient.", "The values without an axis are for grains of all orientations side by side.", "While one sign of carrier conducts, the coefficient depends on how the relaxation time changes with energy, and not on its length. The second set of values has scattering in proportion to the density of states, which in doped crystals missed measurements by more, nearly always falling short, and sometimes had the wrong sign.", "The highest power factor is sought among the dopings of 10¹⁷ to 10²¹ per cm³ that give the coefficient the carriers' own sign, and leave the Fermi level within 0.5 eV of the gap.", "Doping only moves the Fermi level in the static crystal's bands, which is crude at 10²¹ per cm³. Phonon drag and polarons are left out, and whether the crystal can be so doped or so heated isn't calculated.", "The remaining notes are on the crystal's structure and ground state.", "The gap of an oxide of Zn, Cd, In or tetravalent Sn in r²SCAN is often half the real one."], "caution": "Some of these results are doubtful; see the notes after them.", "structure": {"cell": {"a": 4.76, "c": 3.201}, "sites": [["Sn", "2a", 0, 0, 0], ["O", "4f", 0.3059, 0.3059, 0]], "relaxed_in": "r²SCAN", "starting_structure": "a calculated one from the Materials Project"}, "values": {"net_doping_per_cm3": [1e+18, 1e+19, 1e+20, 1e+21], "seebeck_coefficient_microvolt_per_K": {"300 K": [-306, -130, -34, null], "600 K": [-395, -206, -66, null], "900 K": [-449, -255, -95, null]}, "seebeck_coefficient_with_scattering_by_density_of_states_microvolt_per_K": {"300 K": [-259, -95, -18, null], "600 K": [-346, -162, -38, null], "900 K": [-398, -207, -59, null]}, "seebeck_coefficient_by_axis_microvolt_per_K": {"a": {"300 K": [-306, -130, -34, null], "600 K": [-395, -205, -66, null], "900 K": [-448, -255, -95, null]}, "c": {"300 K": [-306, -130, -34, null], "600 K": [-396, -206, -66, null], "900 K": [-449, -255, -95, null]}}, "conductivity_over_relaxation_time_1e18_per_ohm_m_s": {"300 K": [0.12, 1.2, 11, null], "600 K": [0.12, 1.2, 11, null], "900 K": [0.11, 1.1, 10, null]}, "conductivity_over_relaxation_time_by_axis_1e18_per_ohm_m_s": {"a": {"300 K": [0.11, 1.1, 9.9, null], "600 K": [0.11, 1.1, 9.8, null], "900 K": [0.11, 1.0, 9.7, null]}, "c": {"300 K": [0.14, 1.4, 12, null], "600 K": [0.13, 1.3, 12, null], "900 K": [0.13, 1.3, 12, null]}}, "fermi_level_above_the_conduction_band_bottom_eV": {"300 K": [-0.02, 0.06, 0.32, null], "600 K": [-0.1, 0.03, 0.31, null], "900 K": [-0.21, -0.02, 0.3, null]}, "conductivity_mass_in_electron_masses": {"300 K": [0.23, 0.24, 0.26, null], "600 K": [0.24, 0.24, 0.27, null], "900 K": [0.25, 0.25, 0.27, null]}, "seebeck_mass_in_electron_masses": {"300 K": [0.23, 0.23, 0.24, null], "600 K": [0.23, 0.23, 0.24, null], "900 K": [0.24, 0.24, 0.24, null]}, "highest_power_factor_over_relaxation_time_1e10_W_per_m_K2_s": {"300 K": 2.0, "600 K": 5.5, "900 K": 10}, "doping_at_that_power_factor_per_cm3": {"300 K": 9e+18, "600 K": 3e+19, "900 K": 5e+19}, "seebeck_coefficient_at_that_power_factor_microvolt_per_K": {"300 K": -135, "600 K": -134, "900 K": -133}, "gap_of_these_bands_eV": 2.85}, "ground_state": {"method": "r²SCAN", "program": "dft", "energy_above_hull_meV_per_atom": 0, "magnetic_order": "none"}, "notes_on_the_results": {"notes": ["The bands are r²SCAN's, corrected by a fit to HSE06's own levels at 64 k-points. Near the edges the fit misses a point that is left out of it by about 3 meV, on average.", "The bands have a gap of 2.85 eV, against a gap of 1.77 eV in r²SCAN with spin–orbit coupling.", "Within 0.3 eV of their bottom, the conduction bands have minima at Γ (one valley).", "A null Seebeck coefficient at one doping is where the Fermi level would lie over 0.5 eV beyond the gap, which wasn't calculated.", "The remaining notes are on the crystal's structure and ground state.", "The crystal's relaxation began in space group Pnnm with 6 atoms in the primitive cell, and ended within 0.03 Å of the higher symmetry of space group P4_2/mnm."], "on_the_method": {"known_error": "In our only tests with gaps over 1 eV in r²SCAN, on three oxides and TiCoSb, whose gaps reach 2.2 eV, it fell short of all 14 measured coefficients, typically by a third."}}, "run_times": {"this_property": ["r²SCAN+SOC single point with band energies, 6 runs (6 atoms, 175 k-points): from 8 s (bands at 3 k-points) to 17 s (bands at 64 k-points) on 4 vCPUs (Intel Xeon), summing to 70 s.", "Gaussian-process model of a hybrid's correction to the bands, 3 runs: 1 to 2 s each on 4 vCPUs (AMD EPYC), summing to 5 s.", "HSE06+SOC single point with band energies, 2 runs (6 atoms, 64 k-points, light settings): 28 s (bands at 28 k-points) and 31 s (bands at 20 k-points) on 16 vCPUs (AMD EPYC).", "BoltzTraP2, band interpolation and Boltzmann transport (6 atoms, 6 bands, 105 irreducible k-points): 13 s on 4 vCPUs (AMD EPYC).", "BoltzTraP2, band interpolation and search for valleys (6 atoms, 6 bands, 105 irreducible k-points): 11 s on 4 vCPUs (AMD EPYC).", "Together these used 22 vCPU-minutes."]}}